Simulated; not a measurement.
{"formula": "Mo15S19", "space_group": "P6_3/m", "property": "surface energy and work function", "of": {"face": "(0 0 0 1)", "terminations": ["S, with 3 Mo at 1.85 Å, 3 S at 2.16 Å and S at 3.70 Å beneath it as cut", "S, with 3 Mo at 1.84 Å, 3 S at 2.10 Å and Mo3S3 at 4.13 Å beneath it as cut"]}, "method": {"name": "r²SCAN on a slab", "program": "dft", "known_error": "In our r²SCAN tests on four faces of Fe and Ni, work functions were 0.25 to 1.0 eV too low, and Fe's mean surface energy matched measurement; other magnets' are untested."}, "notes": ["The slab was started in the crystal's magnetic order, and no other was tried at the face.", "The surface stress is rough: in our test on one face of a metal, it went from 0.8 to 1.9 N/m with the mesh and the thickness.", "The cut isn't flat, but goes round some atoms.", "The cut breaks 8.1 Mo–S (2.44 to 2.45 Å) and 4.1 Mo–Mo (3.15 Å) bonds per nm², for the two new faces together.", "The slab's two sides differ, so its energy and stress are their means, and any pair of numbers is in the order of the terminations.", "The slab is bare and stoichiometric. A learned potential (PET-OMat) chose its cut and starting positions, from which r²SCAN relaxed it, with its middle held. A reconstruction may have been missed, and no other thickness was tried."], "caution": "The crystal's structure or ground state is in some doubt; see the notes after the results.", "structure": {"cell": {"a": 9.248, "c": 19.111}, "sites": [["Mo", "6h", 0.161, 0.5053, 0.25], ["Mo", "12i", 0.0157, 0.1738, 0.0632], ["Mo", "12i", 0.1733, 0.6814, 0.1302], ["S", "4e", 0, 0, 0.1598], ["S", "4f", "1/3", "2/3", 0.0337], ["S", "6h", 0.0392, 0.6896, 0.25], ["S", "12i", 0.0158, 0.3793, 0.1434], ["S", "12i", 0.0264, 0.3147, 0.5468]], "relaxed_in": "r²SCAN", "starting_structure": "a measured one from the Crystallography Open Database", "slab": {"atoms": 68, "thickness_A": 19.1, "surface_cell": {"a": 9.25, "b": 9.25, "gamma": 120.0}}}, "values": {"mean_surface_energy_J_per_m2": 0.69, "work_function_eV": [5.55, 5.69], "mean_tensile_surface_stress_averaged_over_directions_N_per_m": 0.0, "outer_atoms_move_out_from_slab_middle_A": [{"S": -0.05}, {"S": -0.04}]}, "ground_state": {"method": "r²SCAN", "program": "dft", "energy_above_hull_meV_per_atom": 73, "magnetic_order": "ferromagnetic", "kind_of_order_is_decided_in_this_method": false}, "notes_on_the_results": {"notes": ["The remaining notes are on the crystal's structure and ground state.", "The magnetic order is undecided, since the lowest states are too close to rank with confidence. DFT often gives a metal weak moments that the real one lacks, so this one's may not be real."]}, "run_times": {"this_property": ["The learned potential PET-OMat, first guess at the structure, which DFT may not use (68 atoms): 11 s on 4 vCPUs (AMD EPYC).", "The learned potential PET-OMat, screening and relaxations of candidate slabs, 5 runs: from 11 s (at most 96 atoms) to 6.6 min (at most 146 atoms, 3 faces) on 16 vCPUs (AMD EPYC), summing to 14 min.", "r²SCAN relaxation in a fixed cell, 2 runs (136 atoms, 8 k-points, spin-polarised, cell with vacuum): 16 min (15 steps) and 25 min (13 steps) on 32 vCPUs (AMD EPYC).", "r²SCAN relaxation in a fixed cell (136 atoms, 8 k-points, spin-polarised, cell with vacuum, 15 steps): 57 s on one H100 GPU.", "r²SCAN relaxation in a fixed cell (68 atoms, 16 k-points, spin-polarised, cell with vacuum, 6 steps): 3.7 min on 16 vCPUs (AMD EPYC).", "r²SCAN single point, 9 runs: from 2.1 min (68 atoms, 162 k-points) to 8.1 min (68 atoms, 162 k-points, spin-polarised) on 16 vCPUs (AMD EPYC), summing to 39 min.", "r²SCAN single point (136 atoms, 18 k-points, spin-polarised, cell with vacuum): 18 min on 32 vCPUs (Intel Xeon).", "Together these used 47 vCPU-hours and 57 s of an H100.", "These runs were for 3 cuts of its faces together."]}}